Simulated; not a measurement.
{"formula": "Ca4Bi6O13", "space_group": "Amm2", "property": "band gap under pressure", "method": {"name": "r²SCAN, from cells of slightly less and more volume with the shape and atoms relaxed, at 0 K", "program": "dft", "known_error": "In our tests of r²SCAN on nine mostly stiff crystals without moments, the gap's dE/d ln V was on average 1.0 eV from the measured one and its dE/dP 7 meV per GPa, though a soft crystal's error per GPa can be many times that."}, "notes": ["The slopes leave out spin–orbit coupling, which can change them.", "The remaining notes are on the crystal's structure and ground state.", "With spin–orbit coupling a gap in r²SCAN is usually too narrow, so it needn't be nearer the real one than the gap without."], "structure": {"cell": {"a": 7.229, "b": 17.476, "c": 5.935}, "sites": [["Ca", "8f", 0.2469, 0.2147, 0], ["Bi", "4c", 0.2722, 0, 0.0705], ["Bi", "4d", 0, 0.1118, 0.5495], ["Bi", "4e", 0.5, 0.1137, 0.5578], ["O", "2a", 0, 0, 0.1677], ["O", "4d", 0, 0.217, 0.7157], ["O", "4e", 0.5, 0.2203, 0.7059], ["O", "8f", 0.2432, 0.1536, 0.3559], ["O", "8f", 0.267, 0.0895, 0.84]], "relaxed_in": "r²SCAN", "starting_structure": "a calculated one from the Alexandria database"}, "values": {"gap_slope_with_pressure_meV_per_GPa": -20.5, "gap_slope_with_log_volume_eV": 1.28, "least_direct_gap_slope_with_log_volume_eV": null, "hydrostatic_bulk_modulus_GPa": 62.5}, "ground_state": {"method": "r²SCAN", "program": "dft", "energy_above_hull_meV_per_atom": 4, "band_gap_eV": 2.27, "band_gap_with_spin_orbit_eV": 2.15, "magnetic_order": "none"}, "notes_on_the_results": {"notes": ["With 2% less and more volume (steps of 0.02 in ln V), and the shape and atoms relaxed, the pressure changes by +1.33 and −1.17 GPa, which is a bulk modulus of 62.5 GPa. Each 1% of volume changes a by 0.22%, b by 0.52% and c by 0.26%.", "The r²SCAN gap changes by −25 meV when squeezed and by +26 meV when stretched, so dE/d ln V is 1.28 eV and dE/dP is −20.5 meV per GPa.", "The least direct gap is given no slope, since the cell folds the bands of a smaller one.", "The remaining notes are on the crystal's structure and ground state.", "Without spin–orbit coupling, a wide gap in r²SCAN of an oxide of Bi is typically within about 10% of the measured edge of absorption."]}, "run_times": {"this_property": ["r²SCAN relaxation in a fixed cell, 8 runs (23 atoms, 120 k-points): from 27 s (3 steps) to 59 s (7 steps) on 16 vCPUs (AMD EPYC), summing to 4.7 min.", "r²SCAN single point with band energies, 3 runs (23 atoms, 24 k-points, bands at 17 k-points): 25 to 27 s each on 4 vCPUs (AMD EPYC), summing to 78 s.", "Together these used 81 vCPU-minutes."]}}